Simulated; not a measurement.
{"formula": "Sr2GaAlS5", "space_group": "Cmc2_1", "property": "dielectric response", "method": {"name": "r²SCAN perturbation theory, at 0 K", "program": "dft", "known_error": "In our tests against measurements, in r²SCAN, electronic permittivities of main-group and closed-shell compounds were typically 4% too high (65 crystals), and static ones under 20 were 4% off (85, mostly measured at room temperature)."}, "notes": ["The indices and the reflectance, at normal incidence, hold well below the gap and above the vibrations, and the polarisability is by Clausius and Mossotti's relation. A single permittivity is a mean over directions, and the single index and the reflectance follow from the mean electronic permittivity. The principal indices are listed lowest first, and the birefringence is their spread.", "Tensors have x along a and y in the plane of a and b, and a Born tensor is that of the atom at its site's listed position, with a row for each direction of the field. An element's sites are numbered in the structure's order.", "The listed frequencies are harmonic, at Γ and transverse, with each degenerate set given once. Stability away from Γ wasn't calculated.", "The static permittivity is for a cell that keeps its shape, so it leaves out any part from a piezoelectric strain.", "The remaining notes are on the crystal's structure and ground state.", "The gap in r²SCAN is typically 20 to 30% too narrow, by our tests."], "structure": {"cell": {"a": 3.729, "b": 17.856, "c": 12.011}, "sites": [["Sr", "4a", 0, 0.1155, 0], ["Sr", "4a", 0, 0.1249, 0.3768], ["Ga", "4a", 0, 0.4378, 0.232], ["Al", "4a", 0, 0.2247, 0.6558], ["S", "4a", 0, 0.045, 0.6249], ["S", "4a", 0, 0.2848, 0.0244], ["S", "4a", 0, 0.3125, 0.2875], ["S", "4a", 0, 0.3494, 0.6849], ["S", "4a", 0, 0.4955, 0.3961]], "relaxed_in": "r²SCAN", "starting_structure": "a calculated one from the Alexandria database"}, "values": {"static_permittivity": 14.1, "electronic_permittivity": 5.15, "ionic_permittivity": 8.97, "refractive_index": 2.27, "principal_refractive_indices": [2.227, 2.273, 2.309], "birefringence": 0.082, "reflectance_below_the_gap": 0.151, "electronic_polarisability_Å3_per_formula_unit": 27.7, "static_permittivity_tensor": [[16.1, 0, 0], [0, 13.1, 0], [0, 0, 13.2]], "electronic_permittivity_tensor": [[5.33, 0, 0], [0, 4.96, 0], [0, 0, 5.17]], "born_charges_e": [{"site": "Sr1", "mean": 2.54, "tensor": [[2.25, 0, 0], [0, 2.62, 0.38], [0, 0.31, 2.75]]}, {"site": "Sr2", "mean": 2.61, "tensor": [[2.38, 0, 0], [0, 2.67, -0.25], [0, 0.08, 2.77]]}, {"site": "Ga", "mean": 2.5, "tensor": [[2.82, 0, 0], [0, 2.42, 0.19], [0, 0.39, 2.26]]}, {"site": "Al", "mean": 3.01, "tensor": [[3.81, 0, 0], [0, 2.85, -0.3], [0, -0.15, 2.37]]}, {"site": "S1", "mean": -2.04, "tensor": [[-2.6, 0, 0], [0, -1.84, -0.14], [0, -0.01, -1.67]]}, {"site": "S2", "mean": -2.21, "tensor": [[-2.67, 0, 0], [0, -1.76, 0.11], [0, 0.19, -2.21]]}, {"site": "S3", "mean": -2.18, "tensor": [[-2.28, 0, 0], [0, -2.34, -0.18], [0, -0.21, -1.94]]}, {"site": "S4", "mean": -2.15, "tensor": [[-1.95, 0, 0], [0, -2.28, -0.02], [0, -0.07, -2.22]]}, {"site": "S5", "mean": -2.07, "tensor": [[-1.76, 0, 0], [0, -2.34, -0.17], [0, -0.26, -2.12]]}], "infrared_active_frequencies_cm-1": [60, 68, 71, 71, 81, 87, 97, 100, 103, 107, 110, 121, 124, 127, 136, 147, 157, 162, 174, 177, 191, 210, 215, 223, 224, 242, 245, 260, 275, 301, 302, 310, 318, 326, 327, 334, 351, 380, 383, 403, 418, 424], "permittivity_that_each_adds": [0.5, 0.16, 0.08, 0.94, 0.33, 1.16, 0.21, 0.0, 0.0, 0.15, 0.0, 0.11, 0.0, 0.25, 0.62, 0.02, 0.2, 0.01, 0.03, 0.29, 0.03, 0.75, 0.25, 1.27, 0.01, 0.04, 0.36, 0.16, 0.04, 0.08, 0.16, 0.0, 0.04, 0.0, 0.0, 0.2, 0.26, 0.06, 0.0, 0.08, 0.01, 0.09], "other_optical_frequencies_cm-1": [49, 74, 90, 99, 120, 196, 208, 229, 334], "highest_polar_longitudinal_frequency_cm-1": 449}, "ground_state": {"method": "r²SCAN", "program": "dft", "energy_above_hull_meV_per_atom": 82, "magnetic_order": "none"}, "notes_on_the_results": {"notes": ["Of the 8.97 that the ions add to the mean permittivity, 1.27 comes from the vibration at 223 cm⁻¹ (kinetic energy 58% S and 40% Al), 1.16 from that at 87 cm⁻¹ (46% S, 33% Sr and 18% Ga) and 0.94 from that at 71 cm⁻¹ (54% S, 25% Sr and 21% Ga). The lowest vibration that adds 0.1 or more is at 60 cm⁻¹ (46% Sr, 36% S and 14% Ga), and adds 0.50. The polar vibrations' mean frequency, weighted by what each adds and taken over inverse squares, is 109 cm⁻¹.", "The lowest optical vibration's kinetic energy is 76% S and 19% Ga, and the highest one's 47% S and 45% Al."]}, "run_times": {"this_property": ["r²SCAN DFPT Γ-point phonons, permittivity and Born charges with their ground state (18 atoms, 81 k-points, further k-points of its own for the field's response): 2.0 min on 16 vCPUs (Intel Xeon)."]}}